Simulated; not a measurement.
{"formula": "MnGa", "space_group": "R-3m", "property": "lattice thermal conductivity", "of": {"temperature_K": 600}, "method": {"name": "the phonons' Boltzmann equation with three-phonon, four-phonon and isotope scattering but none by electrons or spins, and wave-like tunnelling between branches, on forces from r²SCAN", "program": "The DFT code, phono3py 4.13 and FourPhonon 1.3, with our own scripts for the force constants", "known_error": "In our test on six metals, against the lattice's part in published calculations that have the electrons' scattering, three came within 15% and three were about 2 to 4 times too high, and four carbides and nitrides that we checked for their high values were 4 to 9 times too high."}, "notes": ["The conductivity is a mean over directions, for the perfect lattice as it is at 0 K, whether or not that survives to this temperature.", "The force constants were fitted to the forces in 28 randomly displaced supercells, without the long-range forces of Born charges, which need a gap.", "In r²SCAN the crystal has no gap, or one of under 0.1 eV. Heat that electrons carry, which is most of a good metal's, is left out, and so is their scattering of phonons. In our test, InAs, InSb and black phosphorus, whose calculated gaps are under 0.1 eV, came within 13% of their measured conductivities. Cu, TiC and θ-TaN came within 15% of the lattice's part in published calculations that have that scattering, but W was 4 times as high. Al was about 2 to 3.5 times as high as published even without it. TiN, HfN, TaC and NbC, which were checked for their high values, were 4 to 9 times as high as published lattice parts.", "The strongest bonds set the cubic forces' share, which says little of a loosely held atom.", "The carriers' medians are weighted by the heat that each mode carries, and that of the free path needn't be the product of the other two. These medians follow whichever modes still carry the heat, so more scattering can raise them.", "Branches are counted from the lowest at each wavevector.", "The phonons' mesh has 189 wavevectors, and a listed mode's share of the heat is that of all its equivalent wavevectors together. The modes nearest Γ also stand for the longer waves that the mesh misses, so their shares, and those of the lowest frequencies, depend on the mesh. The four-phonon rates are sampled at random, so the lifetime and share of a mode that is scattered mostly that way can be far off.", "Tunnelling between branches is in the conductivity, and is left out of the shares of the heat and of the medians.", "The grains' walls are taken to scatter every phonon. The values by axis within one grain have the bulk crystal's tunnelling.", "An element's sites are numbered in the order in which the structure lists them.", "The heat capacity and the diffusivity too are the vibrations' alone.", "The supercells' electrons are smeared by 0.2 eV, which weakens any anomaly that comes from the Fermi surface.", "Wavevectors q are in the reciprocal axes of the conventional cell. After ≡ comes the shortest equivalent one.", "The remaining notes are on the crystal's structure and ground state.", "A real form can lie above another if it is made at high pressure or temperature. DFT can also misrank two forms, as r²SCAN puts rutile above anatase, and hcp Co above bcc.", "r²SCAN can give a metal moments that are too large, or that the real one lacks, and can choose the wrong order.", "r²SCAN's large moments on Mn made several metals' volumes over 5% too large in our tests."], "caution": "Some of these results are doubtful; see the notes after them.", "values": {"conductivity_W_per_m_K": 0.98, "conductivity_by_axis_W_per_m_K": {"a": 0.96, "b": 0.96, "c": 1.0}, "isotopically_pure_conductivity_W_per_m_K": 0.98, "conductivity_in_100_nm_grains_W_per_m_K": 0.91, "conductivity_by_axis_within_one_100_nm_grain_W_per_m_K": {"a": 0.9, "b": 0.9, "c": 0.93}, "frequency_below_which_heat_is_carried_in_100_nm_grains_cm-1": {"50%": 50, "90%": 162}, "percent_of_heat_by_the_lowest_three_branches_in_100_nm_grains": 50, "lattice_thermal_diffusivity_mm2_per_s": 0.35, "isochoric_heat_capacity_MJ_per_m3_K": 2.8, "heat_carriers": {"median_free_path_nm": 11, "median_speed_km_per_s": 2.5, "median_lifetime_ps": 3.2, "percent_of_heat_capacity_that_carries_half_the_heat": 0.41}, "frequency_below_which_heat_is_carried_cm-1": {"50%": 46, "90%": 150}, "percent_of_heat_by_frequency_cm-1": {"0 to 50": 55, "50 to 75": 22, "75 to 100": 6, "100 to 125": 4, "125 to 150": 4, "150 to 175": 2, "175 to 200": 3, "200 to 225": 3, "over 225": 2}, "percent_of_heat_by_branch": {"1": 21, "2": 22, "3": 10, "4": 22, "5": 1, "6": 2, "7 to 78": 22}, "modes_that_carry_the_most_heat": [{"branch": 4, "at": "q = (1/3, 0, 0)", "equivalent_wavevectors": 6, "frequency_cm-1": 46, "speed_km_per_s": 4.2, "lifetime_ps": 3.7, "percent_of_heat": 8.3}, {"branch": 2, "at": "q = (1/3, 0, 0)", "equivalent_wavevectors": 6, "frequency_cm-1": 28, "speed_km_per_s": 2.6, "lifetime_ps": 7.2, "percent_of_heat": 6.1}, {"branch": 1, "at": "q = (1/3, 0, 0)", "equivalent_wavevectors": 6, "frequency_cm-1": 28, "speed_km_per_s": 2.7, "lifetime_ps": 6.3, "percent_of_heat": 5.7}, {"branch": 3, "at": "q = (0, 0, 1/7)", "equivalent_wavevectors": 2, "frequency_cm-1": 26, "speed_km_per_s": 4.4, "lifetime_ps": 12, "percent_of_heat": 5.3}, {"branch": 4, "at": "q = (0, 1/3, 1/7)", "equivalent_wavevectors": 6, "frequency_cm-1": 53, "speed_km_per_s": 3.8, "lifetime_ps": 3.1, "percent_of_heat": 4.7}, {"branch": 4, "at": "q = (1/3, 0, 1/7)", "equivalent_wavevectors": 6, "frequency_cm-1": 53, "speed_km_per_s": 4.1, "lifetime_ps": 2.1, "percent_of_heat": 3.7}, {"branch": 1, "at": "q = (0, 1/3, 1/7)", "equivalent_wavevectors": 6, "frequency_cm-1": 30, "speed_km_per_s": 2.5, "lifetime_ps": 5.6, "percent_of_heat": 3.5}, {"branch": 2, "at": "q = (0, 1/3, 1/7)", "equivalent_wavevectors": 6, "frequency_cm-1": 32, "speed_km_per_s": 2.5, "lifetime_ps": 5.3, "percent_of_heat": 3.4}], "heat_capacity_weighted_anharmonic_linewidth_percent_of_frequency": 5.2, "cubic_forces_at_classical_thermal_displacements_percent_of_harmonic": 26, "four_phonon_percent_of_heat_carrying_phonons_scattering": 15, "tunnelling_percent_of_conductivity": 42}, "structure": {"cell": {"a": 12.684, "c": 8.157}, "sites": [["Mn", "3a", 0, 0, 0], ["Mn", "18h", 0.074, 0.926, 0.2503], ["Mn", "18h", 0.1217, 0.8783, 0.5634], ["Ga", "3b", 0, 0, 0.5], ["Ga", "18f", 0.3743, 0, 0], ["Ga", "18h", 0.1157, 0.8843, 0.922]], "relaxed_in": "r²SCAN", "starting_structure": "a calculated one from the Materials Project"}, "ground_state": {"method": "r²SCAN", "program": "dft", "energy_above_hull_meV_per_atom": 67, "magnetic_order": "antiferromagnetic"}, "notes_on_the_results": {"notes": ["The forces are those of the antiferromagnetic state that was calculated, at 0 K. Its spins then have less symmetry than the crystal, so the fit averages the force constants over their domains, and misses the harmonic forces by 5.6%. Heat that the spins carry is left out, and so is their scattering of phonons. That scattering would lower the lattice's part, above all where the spins are disordered.", "The conductivity would be 12% higher without four-phonon scattering, and unchanged in the relaxation-time approximation.", "Our own correction for the longest sound waves, which phono3py's mesh samples poorly, gives 11% of the conductivity.", "Tunnelling isn't calculated again for the mean values without four-phonon scattering, with one isotope of each element and in grains, but is held at 0.41 W/(m K).", "By the fitted force constants, the lowest optical mode at Γ is 42 cm⁻¹, moving the atoms mostly perpendicular to c, with 95% of its kinetic energy on Ga (85% on Ga3); and the lowest mode of the waves that double the cell, at q = (0, 1/2, 1) ≡ (1/2, 1/2, 0), is 49 cm⁻¹, moving the atoms mostly perpendicular to c, with 84% of its kinetic energy on Ga (70% on Ga3 and 12% on Ga2) and 16% on Mn (10% on Mn2).", "At 600 K its phonons are strongly damped. Heat then also shifts their frequencies, which is left out, and can change the value by a third or more.", "A separate calculation of its harmonic spectrum, by frozen waves, found no imaginary mode at its own wavevectors.", "The remaining notes are on the crystal's structure and ground state.", "The crystal lies 67 meV per atom above another structure of this formula, one from the Materials Project in space group P4/mmm.", "In its magnetic order, a distortion shifts atoms by up to 0.08 Å, which is averaged out in the structure that is given."]}, "run_times": {"this_property": ["Drawing of randomly displaced supercells: 3 s on 4 vCPUs (Intel Xeon).", "r²SCAN single point, 25 runs (spin-polarised): from 6.3 min (208 atoms, 6 k-points) to 17 min (208 atoms, 12 k-points) on 16 vCPUs (AMD EPYC), summing to 4.7 h.", "r²SCAN single point, 7 runs (260 atoms, spin-polarised): from 9.4 min (12 k-points) to 38 min (18 k-points) on 32 vCPUs, summing to 2.4 h.", "phono3py and FourPhonon, phonon Boltzmann transport with three-phonon scattering and randomly sampled four-phonon processes, after a fit of force constants to given forces (26 atoms, 189 three-phonon q-points): 3.7 min on 16 vCPUs (Intel Xeon).", "Together these used 151 vCPU-hours."]}}